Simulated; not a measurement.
{"formula": "TaFe9Al2", "space_group": "P4/mmm", "property": "electric field gradients and quadrupole couplings", "method": {"name": "r²SCAN", "program": "dft", "known_error": "In our tests on 74 crystals, none a known magnet or with a U, 83 quadrupole couplings lay typically 10% from the measured ones, but small ones can be far off, and in four salts with nearly degenerate d orbitals Fe's Mössbauer splittings were mostly 1.6 to 3 times too large."}, "notes": ["The gradients are for atoms at rest. Vzz is the tensor's principal value of largest size. A coupling is the size of eQVzz/h, for the isotope's tabulated quadrupole moment Q (Stone, IAEA, INDC(NDS)-0833, 2021). A site's number counts its element's sites in the structure's order.", "Spin–orbit coupling is left out, which can move the gradients at and beside Ta. In our tests it moved some heavy elements' by next to nothing, and Bi's in Bi₂Se₃ by over half.", "The gradients are those of the magnetic state, whose order, uneven filling of the orbitals or slight distortion can give a site a gradient or an asymmetry that the structure's symmetry forbids. Where it makes a site's atoms differ, the largest is given. An NQR line leaves out the hyperfine field of that order, which would split it.", "The remaining notes are on the crystal's structure and ground state.", "r²SCAN puts the magnetic metals Cr, Fe and Co too low in energy beside many of their compounds, so one that has been made can seem unstable, most of all where that element is among its competing phases.", "r²SCAN can give a metal moments that are too large, or that the real one lacks, and can choose the wrong order."], "caution": "Some of these results are doubtful; see the notes after them.", "structure": {"cell": {"a": 3.59, "c": 11.464}, "sites": [["Ta", "1a", 0, 0, 0], ["Fe", "1c", 0.5, 0.5, 0], ["Fe", "2e", 0, 0.5, 0.5], ["Fe", "2h", 0.5, 0.5, 0.3401], ["Fe", "4i", 0, 0.5, 0.1774], ["Al", "2g", 0, 0, 0.3384]], "relaxed_in": "r²SCAN", "starting_structure": "a guess, made by putting other elements into another crystal's structure, and relaxing or resizing it with learned potentials"}, "values": {"sites": {"Ta": {"Vzz_1e21_V_per_m2": -9.57, "asymmetry": 0.0, "isotope": "181Ta", "quadrupole_coupling_size_MHz": 734, "highest_NQR_line_MHz": 157}, "Fe1": {"Vzz_1e21_V_per_m2": -2.05, "asymmetry": 0.0}, "Fe2": {"Vzz_1e21_V_per_m2": -4.56, "asymmetry": 0.22}, "Fe3": {"Vzz_1e21_V_per_m2": -5.32, "asymmetry": 0.0}, "Fe4": {"Vzz_1e21_V_per_m2": -2.57, "asymmetry": 0.18}, "Al": {"Vzz_1e21_V_per_m2": -0.12, "asymmetry": 0.0, "Vzz_axis": "along c", "isotope": "27Al", "quadrupole_coupling_size_MHz": 0.415, "highest_NQR_line_MHz": 0.125}}}, "ground_state": {"method": "r²SCAN", "program": "dft", "energy_above_hull_meV_per_atom": 88, "magnetic_order": "ferrimagnetic"}, "notes_on_the_results": {"notes": ["At Al, a coarser mesh of k-points changes the gradient by 7%.", "By Löwdin's projections, Al's p orbital along the axis of Vzz holds 0.95 electrons, and the two across it 0.90 each on average. These counts move charge from anions to cations, so they compare only between sites with like neighbours, and to about 0.03 electron. In our tests an imbalance of under 0.2 electron followed the gradient poorly.", "At Ta, Fe1, Fe2, Fe3 and Fe4, a coarser mesh of k-points may change the gradient by up to a quarter, or by 0.04 × 10²¹ V/m² where it is small."]}, "run_times": {"this_property": ["r²SCAN single point with electric field gradients, 2 runs (12 atoms, spin-polarised): 16 s (588 k-points) and 47 s (1,296 k-points) on 16 vCPUs.", "r²SCAN single point (12 atoms, 588 k-points, spin-polarised): 64 s on 16 vCPUs (Intel Xeon).", "Together these used 34 vCPU-minutes."]}}